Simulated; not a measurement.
{"formula": "Sr2NiCmO6", "space_group": "Fm-3m", "property": "relaxed structure and formation energy", "method": {"name": "r²SCAN+U (U = 2.4 eV on Ni)", "program": "dft", "known_error": "On oxides and halides with a U in our tests, it missed measured formation enthalpies by 0.03 eV per atom and volumes by 1% on average."}, "notes": ["DFT took every step of the relaxation. No distortion of lower symmetry was looked for, except any that an order of spins or orbitals brings, so the crystal may be unstable against one.", "The values with spin–orbit coupling rest on a further run, with no atom moved and the spins started along c. All the others leave it out. With Pa to Cm we haven't tested the coupling's effect on the formation energy against measurement, and it can differ much between functionals and between programs.", "The hull is built from a list of measured and predicted phases of these elements, in the same method. Most of those were relaxed by a learned potential and then loosely by DFT, which in a few left the potential's cell as it was.", "The energies of the metals with a U, and of O₂, F₂ and Cl₂, each have a shift that is fitted to measured formation enthalpies.", "The density takes Cm's mass number as 247.", "Our list of phases has no other structure of this formula, so none was compared.", "Nearly all the compounds of Cm from which the hull is built are copies of like elements' compounds, so a missing competing phase is likelier than usual.", "Curium has no stable isotope, so this crystal is radioactive.", "Its two gaps alone don't show whether spin–orbit coupling has inverted the bands.", "In our tests on oxides, the gap in r²SCAN with a U missed measured ones by 0.5 eV on average, and was about as often too wide as too narrow.", "r²SCAN+U can choose the wrong magnetic order, or give one to a crystal that really has none."], "caution": "Some of these results are doubtful; see the notes after them.", "values": {"formation_energy_eV_per_atom": -2.457, "energy_above_hull_meV_per_atom": 47, "band_gap_eV": 0.18, "gap_is_direct": false, "least_direct_gap_eV": 0.27, "density_g_per_cm3": 7.29, "volume_Å3_per_atom": 13.14, "magnetic_order": "ferromagnetic", "kind_of_order_is_decided_in_this_method": true, "net_moment_μB_per_formula_unit": 6.0, "formation_energy_with_spin_orbit_eV_per_atom": -2.514, "band_gap_with_spin_orbit_eV": 0.42, "dimensions_of_bonding": 3, "is_polar": false, "nearest_neighbours_Å": {"Ni–O": 1.96, "Cm–O": 2.08, "Sr–O": 2.85}, "neighbours": {"Sr": "12 O at 2.85 Å [SrO₁₂ cuboctahedron]", "Ni": "6 O at 1.96 Å [NiO₆ octahedron]", "Cm": "6 O at 2.08 Å [CmO₆ octahedron]", "O": "1 Ni at 1.96 Å, 1 Cm at 2.08 Å and 4 Sr at 2.85 Å"}, "shortest_distances_of_other_pairs_Å": {"Sr–Ni": 3.49, "Sr–Cm": 3.49}, "lowest_mixture_of_other_formulas": [{"formula": "SrNiO3", "space_group": "Pnma", "share_of_atoms": 0.5, "formation_energy_eV_per_atom": -1.87, "structure_is_from": "our own calculations"}, {"formula": "SrCmO3", "space_group": "Pnma", "share_of_atoms": 0.5, "formation_energy_eV_per_atom": -3.138, "structure_is_by_analogy": true}], "energy_above_that_mixture_meV_per_atom": 47}, "structure": {"cell": {"a": 8.071}, "sites": [["Sr", "8c", 0.25, 0.25, 0.25], ["Ni", "4a", 0, 0, 0], ["Cm", "4b", 0.5, 0.5, 0.5], ["O", "24e", 0.2429, 0, 0]], "relaxed_in": "r²SCAN+U (U = 2.4 eV on Ni)", "before_relaxation": {"source": "a guess, made by putting other elements into another crystal's structure, with its cell estimated from like compounds, by learned potentials and a fit to DFT's volumes", "space_group": "Fm-3m", "cell": {"a": 8.009}, "sites": [["Sr", "8c", 0.25, 0.25, 0.25], ["Ni", "4a", 0, 0, 0], ["Cm", "4b", 0.5, 0.5, 0.5], ["O", "24e", 0.2309, 0, 0]]}}, "notes_on_the_results": {"notes": ["Through its 12 O, Sr shares faces with 6 Sr, 4 Ni and 4 Cm, and corners with 12 Sr. Through its 6 O, Ni shares faces with 8 Sr, and corners with 6 Cm. Through its 6 O, Cm shares faces with 8 Sr, and corners with 6 Ni.", "The formation energy is relative to fcc Sr (ferromagnetic in r²SCAN, unlike the real metal; the moments lower that metal by about 8 meV per Sr atom), Ni's fitted energy, antiferromagnetic distorted double hcp Cm and O₂'s fitted energy.", "The relaxed crystal is itself among the listed phases, one built by analogy with a form of Sr₂CeNiO₆.", "Occupations of the d shells' natural orbitals, out of 1 for each spin, with U = 2.4 eV on Ni: Ni, majority 0.99 × 3, 0.89 × 2 and minority 0.99 × 3, 0.22 × 2.", "The electrons with a U may settle in several states, and this is the lowest that a search found in this cell.", "The band gap is indirect, from X to L. Both edges of the gap belong to the majority spin. The least direct gap within one spin lies at L."]}, "run_times": {"relaxation_and_ground_state": ["r²SCAN+U single point, 23 runs (spin-polarised): from 11 s (10 atoms, 4×4×4 k-mesh, light settings) to 2.5 min (20 atoms, 54 k-points, light settings) on 4 vCPUs (Intel Xeon), summing to 12 min.", "r²SCAN+U single point, 9 runs (spin-polarised): from 28 s (20 atoms, 64 k-points, light settings) to 2.7 min (40 atoms, 3×3×3 k-mesh, light settings) on 16 vCPUs (Intel Xeon), summing to 10 min.", "r²SCAN+U search for the lowest filling of the orbitals, 2 runs (10 atoms, 3×3×3 k-mesh, spin-polarised, light settings): 9 to 19 s each on 4 vCPUs (Intel Xeon).", "r²SCAN+U relaxation, 4 runs (spin-polarised): from 56 s (10 atoms, 7×7×7 k-mesh, 8 steps) to 5.4 min (40 atoms, 54 k-points, 7 steps) on 16 vCPUs, summing to 9.4 min.", "r²SCAN+U single point with band energies, 3 runs (10 atoms, spin-polarised): from 20 s (5×5×5 k-mesh, bands at 9 k-points) to 44 s (7×7×7 k-mesh, bands at 46 k-points) on 4 vCPUs (Intel Xeon), summing to 88 s.", "r²SCAN+U+SOC single point with band energies (10 atoms, 5×5×5 k-mesh, bands at 9 k-points): 2.1 min on 4 vCPUs (Intel Xeon).", "r²SCAN+U+SOC single point with band energies (10 atoms, 5×5×5 k-mesh, with a search for the band edges over many further k-points): 89 s on 16 vCPUs (Intel Xeon).", "Together these used 6.6 vCPU-hours."]}}